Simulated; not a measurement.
{"formula": "AcAlRuO6", "space_group": "P-31c", "property": "band gap", "method": {"name": "HSE06, without phonons or spin–orbit coupling", "program": "dft", "known_error": "In our one test on a magnet of a 4d or 5d metal HSE06's gap was about 2 eV wider than the measured one, and in 44 magnetic insulators of 3d metals it missed by 0.7 eV on average."}, "notes": ["Whether the gap is direct is judged in the zone of the magnetic cell, which is twice as large as the crystal's primitive cell and folds its bands.", "Spin–orbit coupling, which is left out, may change this gap.", "The remaining notes are on the crystal's structure and ground state.", "The magnetic orders were compared without spin–orbit coupling, which is strong on Ru, and can change which is lowest.", "r²SCAN can choose the wrong magnetic order, or give one to a crystal that really has none."], "caution": "Some of these results are doubtful; see the notes after them.", "values": {"band_gap_eV": 1.5, "gap_type": "indirect", "least_direct_gap_eV": 1.53, "band_gap_with_spin_orbit_eV": null}, "structure": {"cell": {"a": 5.065, "c": 10.689}, "sites": [["Al", "2c", "1/3", "2/3", 0.25], ["Ac", "2b", 0, 0, 0], ["Ru", "2d", "2/3", "1/3", 0.25], ["O", "12i", 0.0022, 0.3889, 0.1493]], "relaxed_in": "r²SCAN", "starting_structure": "a calculated one from the Alexandria database"}, "ground_state": {"method": "r²SCAN", "program": "dft", "energy_above_hull_meV_per_atom": 26, "band_gap_eV": 0.3, "band_gap_with_spin_orbit_eV": 0.3, "magnetic_order": "antiferromagnetic"}, "notes_on_the_results": {"notes": ["HSE06 can hold up moments and open a false gap in a compound of a 4d or 5d metal that is really a metal, as many ruthenates and molybdates are.", "HSE06 with spin–orbit coupling isn't set up here for magnets. The change that the coupling makes in r²SCAN would leave a gap of 1.50 eV, but what it does to this partly filled shell there needn't hold in HSE06.", "The remaining notes are on the crystal's structure and ground state.", "In its magnetic order, a distortion strains the crystal by up to 2.2% and shifts atoms by up to 0.07 Å, which is averaged out in the structure that is given.", "The ground state's band edges weren't searched for again with spin–orbit coupling, so its gap with that may be too wide."]}, "run_times": {"this_property": ["HSE06 single point with band energies (36 atoms, 8 k-points, bands at 2 k-points, spin-polarised): 79 s on 32 vCPUs (Intel Xeon)."]}}